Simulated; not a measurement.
{"formula": "CsRbHg2F8", "space_group": "I-4", "property": "Bader charges", "method": {"name": "r²SCAN, with Bader's analysis of the density", "program": "our DFT code", "known_error": "In our tests on over 100 crystals, our DFT code's and VASP's mean charges of an element differed by 0.01 e in the median, and by about 0.3 e at most, in perchlorates, where our DFT code's match a calculation with all the electrons."}, "notes": ["A Bader charge is not an oxidation state: in a salt it's usually smaller, and in an alloy it also counts how the atoms share the space.", "Our own script averages the atoms' charges, and gives any maximum of the density on a bond between two like atoms of a non-metal or metalloid to those atoms.", "The values leave out spin–orbit coupling.", "The remaining notes are on the crystal's structure and ground state.", "r²SCAN can choose the wrong magnetic order, or give one to a crystal that really has none."], "structure": {"cell": {"a": 6.507, "c": 10.178}, "sites": [["Cs", "2a", 0, 0, 0], ["Rb", "2c", 0, 0.5, 0.25], ["Hg", "2b", 0, 0, 0.5], ["Hg", "2d", 0, 0.5, 0.75], ["F", "8g", 0.0616, 0.3088, 0.5002], ["F", "8g", 0.1127, 0.7952, 0.747]], "relaxed_in": "r²SCAN", "starting_structure": "a calculated one from the Alexandria database"}, "values": {"mean_charges_e": {"Cs": 0.94, "Rb": 0.92, "Hg": 1.59, "F": -0.63}, "mean_basin_volumes_Å3": {"Cs": 34.6, "Rb": 25.4, "Hg": 17.2, "F": 15.1}}, "ground_state": {"method": "r²SCAN", "program": "our DFT code", "energy_above_hull_meV_per_atom": 8, "magnetic_order": "antiferromagnetic"}, "notes_on_the_results": {"notes": ["The remaining notes are on the crystal's structure and ground state.", "At its size, the gap in r²SCAN is typically 20 to 40% too narrow, by our tests, and can be under half the real one."]}, "run_times": {"this_property": ["Our DFT code, r²SCAN single point with Bader charges (24 atoms, 108 k-points, spin-polarised): 76 s on 16 vCPUs (Intel Xeon)."]}}